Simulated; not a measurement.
{"series": "Splitting the dimer of MCl2(NEt2), in the gas", "what_changes": "the central atom, M", "about": "These values are gathered from the members' own records, and the series may have further members that aren't given here. A pair of members is compared in the methods that have both. The methods disagree on it if two put it in opposite orders, each by more than any stated margin, and it's otherwise too close to tell if one is within that margin. Signs are counted likewise. A percentage is null where the mean size is within the margin. Agreement between methods doesn't show that they're right.", "quantities": [{"quantity": "the reaction's enthalpy at 298 K, in kJ/mol", "methods_and_checks": ["Single points, in Gaussian bases, on PBE0-D3(BJ) structures, with shared vibrational and spin–orbit terms. CCSD(T) is in a triple-zeta basis, with MP2's correction to quadruple zeta. A member may never have been made. The check that follows covers only the members that are marked as within it. On 20 measured enthalpies of splitting dimers (halides of Li, Na, K, Al, Ga, In, Sn and Fe, and Al2Me6), ωB97M-V is off by a mean of 5 kJ/mol (3.1%), and passes the marks that were set beforehand."], "members": [{"member": "BCl2(NEt2)", "note": "The dimer is bridged by 2 NEt2.", "ωB97M-V": 46.2, "PBE0-D3(BJ)": 37.6, "r²SCAN-D4": 23.4, "ωB97M(2)": 46.8, "CCSD(T)": 48.4}, {"member": "AlCl2(NEt2)", "note": "The dimer is bridged by 2 NEt2.", "ωB97M-V": 282.9, "PBE0-D3(BJ)": 280.4, "r²SCAN-D4": 273.0, "ωB97M(2)": 278.0, "CCSD(T)": 275.8}, {"member": "GaCl2(NEt2)", "note": "The dimer is bridged by 2 NEt2.", "ωB97M-V": 245.8, "PBE0-D3(BJ)": 236.8, "r²SCAN-D4": 236.8, "ωB97M(2)": 247.9, "CCSD(T)": 249.4}, {"member": "InCl2(NEt2)", "note": "The dimer is bridged by 2 NEt2.", "ωB97M-V": 258.7, "PBE0-D3(BJ)": 247.3, "r²SCAN-D4": 247.9, "ωB97M(2)": 263.1, "CCSD(T)": 264.3}], "agreement": {"margin": 4.0, "all methods": {"on_each_member's_sign": {"agree": 4, "disagree": 0}, "on_each_pair's_order": {"agree": 6, "disagree": 0}}, "PBE0-D3(BJ) against ωB97M-V": {"on_each_member's_sign": {"agree": 4, "disagree": 0}, "on_each_pair's_order": {"agree": 6, "disagree": 0}, "mean_difference": -7.87, "mean_absolute_difference_as_percent_of_the_mean_size": 3.8, "mean_absolute_difference_in_changes_between_members_as_percent_of_their_mean_size": 3.7}, "r²SCAN-D4 against ωB97M-V": {"on_each_member's_sign": {"agree": 4, "disagree": 0}, "on_each_pair's_order": {"agree": 6, "disagree": 0}, "mean_difference": -13.1, "mean_absolute_difference_as_percent_of_the_mean_size": 6.3, "mean_absolute_difference_in_changes_between_members_as_percent_of_their_mean_size": 5.9}, "ωB97M(2) against ωB97M-V": {"on_each_member's_sign": {"agree": 4, "disagree": 0}, "on_each_pair's_order": {"agree": 6, "disagree": 0}, "mean_difference": 0.55, "mean_absolute_difference_as_percent_of_the_mean_size": 1.4, "mean_absolute_difference_in_changes_between_members_as_percent_of_their_mean_size": 4.1}, "CCSD(T) against ωB97M-V": {"on_each_member's_sign": {"agree": 4, "disagree": 0}, "on_each_pair's_order": {"agree": 6, "disagree": 0}, "mean_difference": 1.08, "mean_absolute_difference_as_percent_of_the_mean_size": 2.2, "mean_absolute_difference_in_changes_between_members_as_percent_of_their_mean_size": 5.5}}}]}